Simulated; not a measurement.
{"material": "amorphous SiO₂/largely crystalline HfO₂ with an oxide layer of 50% Ba and 50% Rb", "family": "dipole layers between amorphous silica and largely crystalline hafnia", "design": {"dopant": "Ba", "codopant": "Rb", "share": 50}, "added_cations_1e14_per_cm2": {"Ba": 3.63, "Rb": 3.63}, "method": "Learned potentials made this structure. NEP89 quenched the two films, and PET-MAD relaxed them, and then, with every mass set to 25 u, melted the middle of the stack at 5000 K, held it at 3200 K for 4.5 ps, cooled it to 1400 K in 9 ps and then to 100 K, and relaxed it. r²SCAN at 500 eV (PAW, Γ point, dipole correction) then relaxed it for up to 12 steps, towards 0.12 eV/Å. Atoms tagged 0 stayed where the potentials put them, and those tagged 2 moved as one body. The undoped stacks' and crystalline oxides' values were calculated beforehand in the DFT code, with the same PAW files. A threshold shift is the vacuum step of a blank, which is the same stack with a layer of HfO₂, less this stack's.", "check_against_measurements": "This method missed its check: for six elements, differences between mean shifts were 0.32 V off, where 0.25 was allowed and predicting no change gives 0.44. That supports a large change's direction, and not its size. The other quantities are unchecked. No measured shift was compared for Ba. No measured shift was compared for Rb.", "limits": "There is no silicon channel, gate metal or fixed charge, and the layer was put at the interface by hand. The potentials have no explicit long-range electrostatics. PET-MAD's energies favour large dipoles more than r²SCAN's do, so it probably exaggerates differences between layers. The slab's free faces can set its gap. The melt's height is fixed by an assumed volume for each oxide, which the added thickness mostly repeats.", "note": "This is one small glass. Its step scatters from glass to glass by 0.6 to 1.2 V, depending on the layer, so only the mean of many is a prediction. A state's shares are as the DFT code divides it among the atoms, and another division would give other shares.", "zero_of_the_shifts": "The blank only adds HfO₂ to HfO₂, which should shift nothing, yet its vacuum step lies 0.26 ± 0.05 V from that of the stack with no layer, for an unknown cause. So the zero of these shifts is unsure by about that much, and those from the blank were mostly more negative than the measured ones.", "threshold_shift_of_all_cells_V": {"mean": -1.64, "standard_error": 0.106, "cells": 126, "mean_from_the_stack_with_no_layer": -1.378}, "r2SCAN": {"vacuum_step_hafnia_less_silica_eV": -0.666, "slab_gap_eV": 3.651, "highest_filled_state_shares": {"O": 0.94, "Si": 0.03, "Hf": 0.0, "Ba": 0.02, "Rb": 0.01}, "lowest_empty_state_shares": {"O": 0.51, "Si": 0.06, "Hf": 0.02, "Ba": 0.25, "Rb": 0.16}, "threshold_shift_V": -0.332, "largest_force_left_eV_per_angstrom": 0.087, "dopants": {"Ba": {"effective_coordination_number": 4.57, "oxygen_bond_angstrom": 2.603, "share_of_its_oxygens_on_Si": 0.27, "share_of_its_oxygens_on_Hf": 0.73}, "Rb": {"effective_coordination_number": 5.0, "oxygen_bond_angstrom": 2.859, "share_of_its_oxygens_on_Si": 0.62, "share_of_its_oxygens_on_Hf": 0.38}}, "Si_O_Si_bridges": 47, "oxygens_on_one_Si": 3, "O_O_bonds": 0}, "structure_from_the_learned_potentials": {"cell_angstrom": [10.5, 10.5, 30.0], "elements": "O O Si Si Si Si O Si O O O Si O O O O O O O O Si Si Si Si O O O O O O O Si O O O O O O Si O Si O O O Si Si Si Si O O Si Si Si O O O Si O O O O O O Si Si Si O O O O O O Hf O O O Hf O Hf O O Hf Hf O Hf O O O O Hf O Hf Hf O O O O O O O O O O O O O O O O Hf O O Hf Hf O Hf O O O O Hf Hf Hf O Hf Hf Hf Hf O O O O O O Hf O O O O Hf Hf O O Hf Ba O O Rb O Rb Rb Rb Ba O Ba Ba O O", "tags": "01000011111001110101001001000010001001101101101111101111101100010011000011211122222122212221112211222121211111121222211212121221121122211211212111111111111111", "positions_angstrom": [[1.488, 1.186, 7.185], [3.694, 1.148, 10.527], [5.208, 3.607, 6.529], [2.001, 6.512, 8.75], [0.108, 1.765, 7.88], [2.524, 10.424, 6.959], [9.681, 2.455, 11.44], [6.936, 0.372, 12.685], [0.572, 1.908, 9.389], [2.998, 3.316, 11.628], [6.317, 1.913, 12.167], [10.142, 4.735, 8.18], [2.964, 9.984, 8.478], [6.152, 7.656, 11.866], [4.787, 9.342, 10.194], [7.392, 0.077, 11.047], [0.076, 7.246, 5.386], [10.453, 5.969, 14.532], [6.92, 10.474, 6.398], [5.441, 10.023, 12.732], [5.449, 0.636, 6.732], [6.545, 5.991, 6.671], [3.956, 4.61, 11.643], [3.738, 6.014, 6.394], [5.057, 3.62, 8.146], [6.537, 3.724, 10.157], [7.717, 6.801, 5.915], [5.443, 2.107, 6.052], [2.614, 6.814, 5.562], [1.752, 9.341, 6.028], [2.244, 7.127, 10.219], [5.653, 4.68, 9.209], [9.348, 0.839, 7.371], [1.266, 7.563, 7.754], [7.837, 9.246, 13.11], [9.539, 5.99, 7.359], [3.376, 6.123, 7.979], [3.515, 8.306, 12.27], [9.335, 4.036, 11.179], [9.103, 8.836, 6.501], [4.997, 8.84, 11.704], [8.501, 8.188, 10.731], [10.342, 3.314, 7.399], [7.505, 0.941, 14.1], [6.548, 3.409, 11.749], [9.23, 7.217, 6.315], [2.934, 1.687, 11.902], [7.762, 7.961, 12.155], [4.456, 5.191, 10.207], [9.278, 4.397, 9.583], [0.107, 1.308, 10.78], [4.172, 0.146, 9.357], [2.425, 7.153, 11.821], [7.975, 4.131, 12.112], [10.37, 5.036, 11.938], [0.96, 7.367, 12.528], [10.257, 6.281, 12.997], [7.96, 9.428, 8.595], [1.376, 1.089, 11.743], [9.861, 10.408, 10.443], [6.523, 4.466, 6.103], [3.907, 4.44, 5.966], [3.986, 0.092, 6.212], [8.394, 9.702, 10.149], [1.427, 7.761, 6.137], [8.323, 10.082, 7.169], [5.334, 4.286, 12.483], [3.091, 5.772, 12.384], [5.176, 6.732, 6.204], [1.083, 5.178, 8.79], [6.45, 5.825, 8.322], [5.37, 0.556, 8.351], [7.307, 1.649, 20.502], [0.517, 5.79, 18.891], [7.526, 4.301, 22.792], [4.076, 8.136, 18.622], [5.734, 9.446, 18.758], [9.272, 5.698, 20.885], [7.526, 8.082, 24.171], [0.531, 6.835, 22.589], [4.026, 4.307, 22.801], [5.777, 5.417, 23.075], [4.024, 8.085, 24.177], [0.354, 8.398, 18.668], [5.776, 0.173, 23.083], [0.526, 4.306, 22.801], [9.276, 1.536, 24.564], [0.22, 3.226, 19.446], [2.275, 1.541, 24.571], [4.026, 2.837, 24.195], [5.776, 1.538, 24.561], [0.451, 7.162, 20.45], [7.555, 7.125, 20.414], [5.746, 0.337, 21.0], [2.276, 9.233, 24.608], [2.276, 3.985, 24.614], [7.839, 3.315, 19.59], [9.265, 8.304, 20.684], [9.272, 3.981, 24.613], [0.529, 9.56, 22.791], [4.019, 1.588, 22.608], [5.776, 8.145, 20.488], [2.275, 6.79, 24.554], [2.228, 9.184, 16.714], [7.525, 1.583, 22.606], [0.823, 0.448, 18.895], [2.557, 2.741, 20.156], [5.84, 5.65, 20.92], [5.803, 9.776, 16.817], [5.945, 4.418, 19.019], [9.298, 10.473, 17.093], [4.014, 6.836, 22.591], [9.27, 9.759, 18.925], [0.528, 8.083, 24.176], [5.778, 9.229, 24.603], [2.276, 0.179, 23.089], [7.526, 9.556, 22.785], [7.639, 8.468, 18.709], [7.3, 0.475, 18.941], [4.024, 9.56, 22.791], [2.31, 9.377, 18.667], [0.526, 2.836, 24.196], [4.021, 1.388, 20.495], [9.277, 6.786, 24.543], [0.73, 1.6, 20.5], [9.276, 5.417, 23.075], [2.276, 5.423, 23.08], [4.068, 6.955, 20.378], [3.963, 0.248, 18.852], [5.779, 3.983, 24.614], [2.278, 8.121, 20.381], [2.285, 0.348, 21.037], [5.774, 6.789, 24.542], [0.528, 1.588, 22.608], [7.526, 2.834, 24.192], [2.223, 5.65, 20.945], [9.29, 0.724, 20.729], [9.275, 9.226, 24.601], [4.036, 5.337, 19.047], [9.241, 4.59, 18.917], [9.278, 0.173, 23.084], [5.473, 2.743, 20.102], [7.524, 6.83, 22.587], [2.142, 4.454, 19.202], [7.254, 1.548, 16.585], [9.293, 3.907, 17.094], [7.519, 5.801, 18.798], [7.889, 4.711, 14.935], [8.682, 6.828, 12.89], [10.304, 10.161, 13.783], [3.994, 3.812, 15.177], [7.885, 8.306, 15.888], [0.525, 2.116, 16.92], [3.311, 1.357, 13.407], [1.217, 6.662, 16.574], [4.011, 9.953, 15.06], [2.112, 4.162, 17.257], [5.909, 3.775, 17.205]]}, "structure_after_r2SCAN": {"cell_angstrom": [10.5, 10.5, 30.0], "elements": "O O Si Si Si Si O Si O O O Si O O O O O O O O Si Si Si Si O O O O O O O Si O O O O O O Si O Si O O O Si Si Si Si O O Si Si Si O O O Si O O O O O O Si Si Si O O O O O O Hf O O O Hf O Hf O O Hf Hf O Hf O O O O Hf O Hf Hf O O O O O O O O O O O O O O O O Hf O O Hf Hf O Hf O O O O Hf Hf Hf O Hf Hf Hf Hf O O O O O O Hf O O O O Hf Hf O O Hf Ba O O Rb O Rb Rb Rb Ba O Ba Ba O O", "tags": "01000011111001110101001001000010001001101101101111101111101100010011000011211122222122212221112211222121211111121222211212121221121122211211212111111111111111", "positions_angstrom": [[1.488, 1.186, 7.185], [3.685, 1.16, 10.505], [5.208, 3.607, 6.529], [2.001, 6.512, 8.75], [0.108, 1.765, 7.88], [2.524, 10.424, 6.959], [9.687, 2.452, 11.412], [7.016, 0.387, 12.559], [0.57, 1.901, 9.384], [3.023, 3.301, 11.669], [6.271, 1.919, 12.105], [10.142, 4.735, 8.18], [2.964, 9.984, 8.478], [6.159, 7.642, 11.819], [4.792, 9.343, 10.175], [7.42, 0.117, 10.942], [0.076, 7.246, 5.386], [10.465, 5.949, 14.467], [6.92, 10.474, 6.398], [5.511, 10.042, 12.671], [5.449, 0.636, 6.732], [6.545, 5.991, 6.671], [3.966, 4.604, 11.635], [3.738, 6.014, 6.394], [5.057, 3.62, 8.146], [6.559, 3.727, 10.122], [7.717, 6.801, 5.915], [5.443, 2.107, 6.052], [2.614, 6.814, 5.562], [1.752, 9.341, 6.028], [2.263, 7.138, 10.205], [5.653, 4.68, 9.209], [9.348, 0.839, 7.371], [1.266, 7.563, 7.754], [7.858, 9.234, 13.021], [9.539, 5.99, 7.359], [3.376, 6.123, 7.979], [3.545, 8.311, 12.25], [9.346, 4.025, 11.149], [9.103, 8.836, 6.501], [5.024, 8.846, 11.683], [8.512, 8.173, 10.678], [10.342, 3.314, 7.399], [7.804, 1.039, 13.803], [6.561, 3.412, 11.711], [9.23, 7.217, 6.315], [2.947, 1.662, 11.903], [7.771, 7.933, 12.101], [4.442, 5.174, 10.189], [9.266, 4.4, 9.56], [0.118, 1.299, 10.781], [4.172, 0.146, 9.357], [2.458, 7.161, 11.804], [7.988, 4.13, 12.067], [10.41, 5.015, 11.879], [0.982, 7.356, 12.491], [10.279, 6.255, 12.934], [7.96, 9.428, 8.595], [1.386, 1.092, 11.738], [9.9, 10.383, 10.442], [6.523, 4.466, 6.103], [3.907, 4.44, 5.966], [3.986, 0.092, 6.212], [8.437, 9.693, 10.125], [1.427, 7.761, 6.137], [8.323, 10.082, 7.169], [5.369, 4.317, 12.436], [3.106, 5.774, 12.367], [5.176, 6.732, 6.204], [1.083, 5.178, 8.79], [6.45, 5.825, 8.322], [5.37, 0.556, 8.351], [7.736, 1.132, 20.075], [0.924, 5.276, 18.413], [7.946, 3.74, 22.33], [4.478, 7.674, 18.264], [6.178, 8.956, 18.431], [9.693, 5.142, 20.424], [7.947, 7.521, 23.709], [0.952, 6.274, 22.128], [4.447, 3.746, 22.34], [6.197, 4.856, 22.614], [4.445, 7.524, 23.715], [0.804, 7.894, 18.301], [6.197, -0.388, 22.622], [0.947, 3.745, 22.34], [9.696, 0.975, 24.102], [0.647, 2.732, 19.037], [2.696, 0.98, 24.11], [4.446, 2.276, 23.733], [6.197, 0.977, 24.1], [0.858, 6.61, 20.016], [7.991, 6.58, 19.969], [6.154, -0.223, 20.507], [2.697, 8.672, 24.146], [2.696, 3.424, 24.153], [8.267, 2.785, 19.15], [9.683, 7.762, 20.27], [9.693, 3.42, 24.151], [0.949, 8.999, 22.33], [4.439, 1.026, 22.147], [6.204, 7.581, 20.085], [2.695, 6.229, 24.093], [2.616, 8.765, 16.421], [7.945, 1.022, 22.144], [1.2, -0.031, 18.442], [2.974, 2.216, 19.705], [6.268, 5.092, 20.469], [6.262, 9.289, 16.502], [6.369, 3.907, 18.63], [9.718, 9.879, 16.65], [4.435, 6.275, 22.129], [9.694, 9.246, 18.503], [0.948, 7.522, 23.714], [6.199, 8.668, 24.141], [2.697, -0.382, 22.627], [7.947, 8.995, 22.323], [8.057, 7.937, 18.323], [7.786, -0.065, 18.55], [4.445, 8.999, 22.33], [2.717, 8.915, 18.395], [0.946, 2.275, 23.734], [4.442, 0.89, 20.04], [9.698, 6.225, 24.082], [1.148, 1.093, 20.052], [9.697, 4.856, 22.614], [2.696, 4.862, 22.618], [4.478, 6.419, 19.942], [4.377, -0.193, 18.363], [6.2, 3.422, 24.152], [2.691, 7.571, 20.014], [2.709, -0.217, 20.532], [6.195, 6.228, 24.08], [0.948, 1.027, 22.147], [7.946, 2.273, 23.73], [2.627, 5.097, 20.49], [9.724, 0.199, 20.301], [9.695, 8.665, 24.14], [4.445, 4.822, 18.598], [9.67, 4.045, 18.451], [9.698, -0.388, 22.623], [5.914, 2.212, 19.68], [7.945, 6.268, 22.126], [2.536, 3.927, 18.755], [7.736, 1.133, 16.3], [9.698, 3.254, 16.671], [7.954, 5.265, 18.321], [8.082, 4.337, 14.87], [8.712, 6.798, 12.802], [10.427, 9.866, 13.718], [4.397, 3.43, 14.939], [8.2, 7.692, 15.625], [1.017, 1.588, 16.414], [3.332, 1.27, 13.387], [1.714, 6.318, 16.202], [4.34, 9.92, 15.114], [2.497, 3.622, 16.823], [6.292, 3.262, 16.822]]}, "run_times": ["melt and quench of 2 cells with the learned potential PET-MAD, 64 runs (158 atoms): 2,030 to 7,822 s each on 4 vCPUs (AMD EPYC, Intel Xeon).", "r²SCAN relaxation, 126 runs (158 atoms): 132 to 1,208 s each on 16 vCPUs (AMD EPYC, Intel Xeon).", "HSE06 single point, 4 runs (158 atoms): 403 to 913 s each on 16 vCPUs (AMD EPYC, Intel Xeon)."]}